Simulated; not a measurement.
{"formula": "GdBi4O8", "space_group": "Cm", "property": "phonon spectrum", "method": {"name": "harmonic phonons by finite displacements in r²SCAN", "program": "Our DFT code for the forces and phonopy 4.13 for the interpolation, with our own scripts for the force constants and sums", "known_error": "In our tests of r²SCAN, 11 of 136 crystals with a measured structure had an imaginary mode, and in 7 crystals whose lowest mode was at 20i to 73i cm⁻¹, VASP's lay within 9 cm⁻¹ of it."}, "notes": ["The force constants are from frozen waves at 8 distinct wavevectors, on a superlattice that is at least 7 Å across.", "Its magnetic state has less symmetry than its space group, as has any distortion that comes with it, which can split modes, and where it makes two kinds of one named point, the softer is listed.", "The electrons are smeared by 0.15 eV, which weakens any anomaly that comes from the Fermi surface.", "The zone's boundary is listed only where a wave doubles the cell.", "The k-points can move a metal's low modes far: in our tests a denser mesh raised one by half in one metal, and made a large imaginary one real in another.", "The dispersion's lines are in the reciprocal axes of the conventional cell, and run from Γ up to the wave that doubles the primitive cell. A point with * is interpolated, which is least sure for the lowest branches, and can make a real mode imaginary. On a superlattice under 10 Å across, a low mode with * can be off by half or more, as one was in our test of HfVGe. The moments make some equivalent directions unlike. Each line is only one of those, and its indices don't say which.", "A negative frequency is an imaginary one.", "Wavevectors q are in the reciprocal axes of the conventional cell.", "The vibrations are calculated without spin–orbit coupling, which can shift them with such heavy atoms.", "The remaining notes are on the crystal's structure and ground state.", "The ground state's two gaps alone don't show whether spin–orbit coupling has inverted the bands.", "Without a U, r²SCAN can turn an insulating oxide or halide with moments into a metal.", "r²SCAN can choose the wrong magnetic order in a metal."], "caution": "Some of these results are doubtful; see the notes after them.", "structure": {"cell": {"a": 13.499, "b": 3.713, "c": 9.882, "beta": 120.76}, "sites": [["Gd", "2a", 0, 0, 0], ["Bi", "2a", 0.1596, 0, 0.745], ["Bi", "2a", 0.3866, 0, 0.6293], ["Bi", "2a", 0.5451, 0, 0.359], ["Bi", "2a", 0.7721, 0, 0.1842], ["O", "2a", 0.1568, 0, 0.5128], ["O", "2a", 0.1887, 0, 0.0297], ["O", "2a", 0.3491, 0, 0.3372], ["O", "2a", 0.3925, 0, 0.8593], ["O", "2a", 0.5654, 0, 0.6393], ["O", "2a", 0.6041, 0, 0.1789], ["O", "2a", 0.9311, 0, 0.1724], ["O", "2a", 0.9808, 0, 0.7396]], "relaxed_in": "r²SCAN", "starting_structure": "a calculated one from the Materials Project"}, "values": {"has_imaginary_modes": true, "most_imaginary_frequency_cm-1": -505, "most_imaginary_at": "q = (1/2, 1/2, 1/2)", "highest_frequency_cm-1": 561, "optical_frequencies_at_gamma_cm-1": [-9, 47, 53, 60, 75, 85, 87, 99, 104, 110, 112, 148, 156, 164, 187, 208, 212, 233, 272, 276, 287, 292, 295, 317, 320, 339, 364, 383, 401, 411, 433, 441, 472, 500, 509, 531], "frequencies_at_zone_boundary_cm-1": {"q = (1/2, 1/2, 1/2)": [-505, -65, 40, 50, 59, 62, 72, 82, 89, 102, 108, 120, 124, 131, 133, 151, 158, 164, 183, 193, 213, 237, 246, 256, 264, 275, 294, 308, 320, 333, 351, 354, 388, 390, 401, 458, 495, 551, 557], "q = (1/2, 1/2, 0)": [-504, -70, 26, 45, 56, 66, 71, 81, 86, 98, 111, 120, 127, 129, 137, 151, 159, 162, 185, 199, 229, 238, 244, 251, 268, 272, 298, 303, 314, 324, 342, 361, 385, 403, 405, 454, 494, 552, 557], "q = (1, 0, 1/2)": [-28, 26, 43, 50, 53, 68, 69, 75, 81, 86, 88, 101, 112, 116, 143, 152, 159, 166, 185, 226, 258, 263, 283, 299, 307, 309, 337, 339, 350, 352, 368, 389, 412, 428, 461, 469, 501, 507, 518], "q = (1, 0, 0)": [-27, 24, 43, 47, 49, 61, 65, 78, 85, 86, 106, 110, 118, 122, 128, 150, 152, 167, 183, 245, 255, 263, 273, 288, 296, 311, 314, 340, 354, 364, 385, 399, 412, 430, 445, 460, 505, 507, 521], "q = (0, 0, 1/2)": [-10, 30, 32, 37, 39, 55, 69, 69, 74, 87, 93, 101, 117, 124, 146, 153, 154, 180, 210, 232, 240, 263, 270, 276, 288, 315, 338, 339, 348, 363, 384, 403, 408, 433, 450, 457, 484, 509, 534]}, "dispersion_cm-1": {"(ζ, 0, 0)": {"ζ = 0": [-9, 0, 0, 0, 47, 53, 60, 75, 85, 87, 99, 104, 110, 112, 148, 156, 164, 187, 208, 212, 233, 272, 276, 287, 292, 295, 317, 320, 339, 364, 383, 401, 411, 433, 441, 472, 500, 509, 531], "ζ = 1/2*": [-20, 18, 34, 46, 48, 59, 69, 70, 74, 87, 99, 105, 114, 115, 136, 153, 161, 182, 193, 221, 245, 267, 274, 295, 297, 308, 308, 332, 340, 362, 386, 406, 407, 430, 452, 462, 503, 508, 524], "ζ = 1": [-27, 24, 43, 47, 49, 61, 65, 78, 85, 86, 106, 110, 118, 122, 128, 150, 152, 167, 183, 245, 255, 263, 273, 288, 296, 311, 314, 340, 354, 364, 385, 399, 412, 430, 445, 460, 505, 507, 521]}, "(0, ζ, 0)": {"ζ = 0": [-9, 0, 0, 0, 47, 53, 60, 75, 85, 87, 99, 104, 110, 112, 148, 156, 164, 187, 208, 212, 233, 272, 276, 287, 292, 295, 317, 320, 339, 364, 383, 401, 411, 433, 441, 472, 500, 509, 531], "ζ = 1/2*": [-503, -65, -22, 44, 58, 67, 73, 84, 89, 97, 105, 116, 123, 130, 140, 151, 162, 165, 183, 197, 231, 238, 243, 254, 262, 269, 297, 304, 312, 324, 349, 356, 388, 402, 407, 455, 494, 553, 555], "ζ = 1": [-27, 24, 43, 47, 49, 61, 65, 78, 85, 86, 106, 110, 118, 122, 128, 150, 152, 167, 183, 245, 255, 263, 273, 288, 296, 311, 314, 340, 354, 364, 385, 399, 412, 430, 445, 460, 505, 507, 521]}, "(0, 0, ζ)": {"ζ = 0": [-9, 0, 0, 0, 47, 53, 60, 75, 85, 87, 99, 104, 110, 112, 148, 156, 164, 187, 208, 212, 233, 272, 276, 287, 292, 295, 317, 320, 339, 364, 383, 401, 411, 433, 441, 472, 500, 509, 531], "ζ = 1/6*": [-11, 12, 15, 24, 47, 51, 63, 71, 84, 87, 98, 101, 113, 116, 147, 155, 160, 195, 203, 220, 238, 271, 271, 279, 291, 306, 316, 325, 339, 364, 382, 401, 410, 434, 444, 470, 494, 509, 532], "ζ = 1/4*": [-11, 18, 20, 35, 45, 48, 65, 69, 83, 86, 96, 101, 114, 120, 146, 155, 158, 190, 207, 224, 241, 268, 271, 278, 290, 315, 316, 332, 339, 364, 382, 402, 410, 434, 448, 466, 489, 509, 533], "ζ = 1/2": [-10, 30, 32, 37, 39, 55, 69, 69, 74, 87, 93, 101, 117, 124, 146, 153, 154, 180, 210, 232, 240, 263, 270, 276, 288, 315, 338, 339, 348, 363, 384, 403, 408, 433, 450, 457, 484, 509, 534]}}, "density_of_states": {"bin_width_cm-1": 40, "percent_of_modes": [4, 12, 12, 10, 6, 7, 9, 8, 8, 6, 4, 4, 4, 3, 0], "percent_imaginary": 3.5}, "mean_frequency_cm-1": null, "zero_point_energy_meV_per_atom": null, "vibrational_entropy_J_per_K_mol_atoms": null, "isochoric_heat_capacity_J_per_K_mol_atoms": null}, "ground_state": {"method": "r²SCAN", "program": "our DFT code", "energy_above_hull_meV_per_atom": 111, "magnetic_order": "antiferromagnetic", "kind_of_order_is_decided_in_this_method": false}, "notes_on_the_results": {"notes": ["The imaginary modes weren't calculated again with more k-points, although too few can make one where the bands are steep.", "There are imaginary modes at 8 of the 8 wavevectors that were calculated. The lowest calculated mode is 505i cm⁻¹ at q = (1/2, 1/2, 1/2). It has 99% of its kinetic energy on O, and moves the atoms mostly along b. O moves furthest. So in r²SCAN the crystal would distort at 0 K, but that functional can invent such a mode in a magnetic metal. In our test it gave a stable ferromagnet (hcp Co) a mode of about 250i cm⁻¹ in two codes, where PBEsol has a real one at 266 cm⁻¹.", "The sums over the modes don't count as values, since they need every mode to be real. With every imaginary mode, which is 3.5% of all, taken as a real one of the same size, the sums over the zone give a mean frequency of 239 cm⁻¹, a zero-point energy of 44.4 meV per atom, and at 298 K an entropy of 29.7 and a heat capacity of 21.7 J/(K·mol of atoms).", "It's calculated as a metal, without LO–TO splitting, so if the real crystal has a gap, the top of each band of modes may be too low.", "The forces are those of its calculated antiferromagnetic order at 0 K.", "The remaining notes are on the crystal's structure and ground state.", "The magnetic order is undecided, since the lowest states are too close to rank with confidence."]}, "run_times": {"this_property": ["Our DFT code, r²SCAN single point, 352 runs (spin-polarised): from 49 s (26 atoms, 120 k-points) to 11 min (52 atoms, 60 k-points) on 16 vCPUs (AMD EPYC), summing to 17 h.", "phonopy, phonon spectrum and thermal properties from given force constants (13 atoms): 3 s on 4 vCPUs (AMD EPYC).", "phonopy, phonon density of states from given force constants (13 atoms): 2 s on 4 vCPUs (AMD EPYC).", "phonopy, phonon dispersion from given force constants (13 atoms): 2 s on 4 vCPUs (AMD EPYC).", "Together these used 278 vCPU-hours."]}}